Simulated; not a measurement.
{"material": "amorphous SiO₂/largely crystalline HfO₂ with an oxide layer of 50% Ca and 50% Zr", "family": "dipole layers between amorphous silica and largely crystalline hafnia", "design": {"dopant": "Zr", "codopant": "Ca", "share": 50}, "added_cations_1e14_per_cm2": {"Ca": 3.63, "Zr": 3.63}, "method": "Learned potentials made this structure. NEP89 quenched the two films, and PET-MAD relaxed them, and then, with every mass set to 25 u, melted the middle of the stack at 5000 K, held it at 3200 K for 4.5 ps, cooled it to 1400 K in 9 ps and then to 100 K, and relaxed it. r²SCAN at 500 eV (PAW, Γ point, dipole correction) then relaxed it for up to 12 steps, towards 0.12 eV/Å. Atoms tagged 0 stayed where the potentials put them, and those tagged 2 moved as one body. The undoped stacks' and crystalline oxides' values were calculated beforehand in the DFT code, with the same PAW files. A threshold shift is the vacuum step of a blank, which is the same stack with a layer of HfO₂, less this stack's.", "check_against_measurements": "This method missed its check: for six elements, differences between mean shifts were 0.32 V off, where 0.25 was allowed and predicting no change gives 0.44. That supports a large change's direction, and not its size. The other quantities are unchecked. No measured shift was compared for Ca. No measured shift was compared for Zr.", "limits": "There is no silicon channel, gate metal or fixed charge, and the layer was put at the interface by hand. The potentials have no explicit long-range electrostatics. PET-MAD's energies favour large dipoles more than r²SCAN's do, so it probably exaggerates differences between layers. The slab's free faces can set its gap. The melt's height is fixed by an assumed volume for each oxide, which the added thickness mostly repeats.", "note": "This is one small glass. Its step scatters from glass to glass by 0.6 to 1.2 V, depending on the layer, so only the mean of many is a prediction. A state's shares are as the DFT code divides it among the atoms, and another division would give other shares.", "zero_of_the_shifts": "The blank only adds HfO₂ to HfO₂, which should shift nothing, yet its vacuum step lies 0.26 ± 0.05 V from that of the stack with no layer, for an unknown cause. So the zero of these shifts is unsure by about that much, and those from the blank were mostly more negative than the measured ones.", "threshold_shift_of_all_cells_V": {"mean": -0.482, "standard_error": 0.075, "cells": 127, "mean_from_the_stack_with_no_layer": -0.213}, "r2SCAN": {"vacuum_step_hafnia_less_silica_eV": -1.605, "slab_gap_eV": 3.805, "highest_filled_state_shares": {"O": 0.94, "Si": 0.04, "Hf": 0.0, "Zr": 0.0, "Ca": 0.03}, "lowest_empty_state_shares": {"O": 0.4, "Si": 0.0, "Hf": 0.29, "Zr": 0.3, "Ca": 0.01}, "threshold_shift_V": 0.24, "largest_force_left_eV_per_angstrom": 0.13, "dopants": {"Ca": {"effective_coordination_number": 4.81, "oxygen_bond_angstrom": 2.353, "share_of_its_oxygens_on_Si": 0.82, "share_of_its_oxygens_on_Hf": 0.41}, "Zr": {"effective_coordination_number": 5.65, "oxygen_bond_angstrom": 2.093, "share_of_its_oxygens_on_Si": 0.29, "share_of_its_oxygens_on_Hf": 0.81}}, "Si_O_Si_bridges": 39, "oxygens_on_one_Si": 18, "O_O_bonds": 0}, "structure_from_the_learned_potentials": {"cell_angstrom": [10.5, 10.5, 29.0], "elements": "O O O O O Si Si O Si Si Si Si O O O O O O Si O O O Si O Si Si O Si Si O O O O O O Si O O O O Si O O O O Si Si Si O O O Si Si Si O O O O O O O Si O O O Si O O Si Si O O Hf O O O Hf Hf O O O O Hf O O Hf O O Hf O Hf O O O Hf O O O O O Hf Hf O O O O O O O Hf O O O O O O O Hf Hf Hf Hf O O O O O Hf O O Hf Hf O O Hf Hf O O Hf Hf O Hf Hf O O O O O O O O Zr Ca Zr O O O O Zr Zr O Ca Ca O Ca", "tags": "00011101110100101100001110110011101000110001010010101100001001111000111112211211212111211122221112222112222221121112112221112222221211211211122111111111111111111111", "positions_angstrom": [[0.65, 7.372, 8.712], [7.923, 1.244, 8.94], [8.606, 9.774, 5.927], [5.526, 5.738, 14.333], [0.965, 9.808, 13.118], [7.529, 6.84, 10.18], [7.054, 9.508, 6.37], [6.135, 7.236, 10.808], [8.618, 2.659, 9.236], [7.419, 9.452, 13.684], [3.577, 5.791, 7.302], [1.105, 0.258, 14.405], [9.646, 9.429, 8.235], [1.666, 3.479, 5.375], [8.854, 7.77, 10.186], [0.365, 2.667, 7.473], [1.91, 4.365, 13.453], [2.19, 9.971, 15.342], [6.63, 6.561, 7.105], [2.725, 1.775, 6.997], [2.504, 6.864, 6.703], [7.392, 6.573, 8.55], [1.137, 1.782, 10.033], [1.566, 0.987, 11.38], [8.692, 4.244, 11.831], [6.426, 0.661, 8.678], [5.779, 0.548, 10.163], [1.027, 5.224, 12.367], [10.016, 9.482, 6.667], [9.395, 3.806, 5.603], [10.112, 2.237, 9.784], [0.479, 6.607, 12.994], [5.807, 2.463, 12.2], [0.58, 0.2, 6.484], [10.296, 4.265, 11.886], [1.262, 1.297, 7.487], [8.175, 3.65, 7.916], [7.003, 2.709, 5.676], [7.984, 5.629, 11.293], [4.075, 4.291, 11.002], [0.353, 3.848, 6.327], [1.536, 0.612, 8.915], [5.041, 6.431, 7.394], [2.702, 8.878, 11.292], [3.737, 4.37, 6.556], [1.857, 8.737, 16.292], [5.783, 1.675, 5.986], [3.136, 2.977, 5.991], [8.201, 3.939, 13.369], [4.432, 2.27, 5.258], [10.19, 0.236, 15.168], [7.929, 3.869, 6.329], [2.792, 4.624, 10.132], [1.462, 9.775, 11.56], [6.676, 9.743, 7.943], [6.801, 7.912, 6.2], [5.627, 1.62, 7.62], [6.175, 0.134, 5.544], [0.377, 8.018, 16.07], [0.434, 5.36, 6.943], [0.163, 8.031, 6.25], [10.12, 8.443, 9.444], [0.226, 9.349, 10.616], [8.822, 8.627, 13.683], [1.632, 9.31, 17.851], [0.928, 6.899, 7.156], [2.892, 5.455, 8.734], [7.207, 5.324, 6.218], [5.829, 0.916, 11.826], [6.528, 6.912, 14.791], [1.821, 5.567, 11.027], [4.873, 6.624, 18.232], [1.566, 0.185, 19.59], [1.514, 0.26, 21.729], [10.258, 8.365, 23.739], [3.253, 6.615, 20.139], [3.284, 7.948, 18.569], [3.261, 1.677, 22.212], [8.518, 1.602, 18.163], [10.308, 1.467, 20.031], [6.762, 0.307, 23.684], [1.453, 6.85, 18.329], [10.259, 6.925, 22.215], [6.715, 6.667, 19.998], [10.178, 6.712, 20.052], [8.548, 0.106, 19.585], [5.01, 8.04, 21.925], [5.007, 1.534, 18.067], [10.238, 8.038, 18.344], [3.27, 1.444, 20.006], [5.01, 9.513, 23.314], [8.521, 5.511, 21.729], [3.26, 0.307, 23.685], [8.507, 8.037, 21.927], [8.537, 4.116, 15.448], [5.097, 4.064, 17.845], [10.004, 2.701, 16.078], [6.756, 8.366, 23.742], [5.01, 2.791, 21.922], [6.762, 5.556, 23.684], [5.01, 4.262, 23.312], [1.446, 5.334, 19.616], [4.926, 9.173, 18.134], [10.263, 5.556, 23.689], [3.26, 5.558, 23.687], [3.261, 8.367, 23.74], [8.521, 0.26, 21.729], [1.513, 5.51, 21.73], [10.262, 0.305, 23.687], [8.481, 5.434, 19.534], [3.043, 3.558, 16.131], [8.511, 2.788, 21.927], [10.359, 5.08, 15.217], [10.16, 4.202, 19.845], [3.233, 4.143, 19.64], [1.51, 8.038, 21.928], [7.333, 2.576, 16.123], [5.026, 5.21, 19.651], [3.259, 6.928, 22.214], [6.758, 6.927, 22.215], [1.511, 9.512, 23.314], [6.294, 7.423, 16.291], [6.818, 4.138, 19.739], [1.518, 1.571, 18.059], [5.015, 0.264, 21.729], [10.262, 3.116, 23.736], [8.511, 9.511, 23.314], [6.759, 3.117, 23.738], [1.513, 2.788, 21.925], [1.513, 4.262, 23.314], [6.561, 7.888, 18.242], [3.263, 3.116, 23.738], [7.328, 10.337, 15.035], [6.707, 2.781, 18.192], [6.76, 1.678, 22.213], [6.91, 9.42, 19.601], [10.316, 9.432, 19.773], [8.514, 4.262, 23.314], [5.027, 0.126, 19.576], [6.755, 1.434, 19.998], [1.298, 3.53, 15.215], [10.262, 1.675, 22.212], [5.012, 5.513, 21.728], [3.194, 9.441, 19.924], [4.441, 0.326, 12.384], [3.063, 7.688, 16.423], [1.613, 1.784, 14.203], [8.513, 4.267, 17.741], [8.054, 6.217, 14.904], [8.497, 7.002, 18.134], [9.876, 7.149, 14.487], [5.841, 4.74, 12.174], [8.626, 0.73, 16.196], [1.331, 4.112, 17.916], [8.084, 3.285, 10.649], [6.337, 8.187, 13.758], [8.851, 9.657, 17.64], [10.292, 2.851, 18.351], [3.262, 2.802, 18.106], [7.023, 10.367, 12.396], [3.352, 2.318, 12.368], [4.749, 8.666, 11.781], [2.08, 3.108, 9.977], [4.255, 5.612, 16.19]]}, "structure_after_r2SCAN": {"cell_angstrom": [10.5, 10.5, 29.0], "elements": "O O O O O Si Si O Si Si Si Si O O O O O O Si O O O Si O Si Si O Si Si O O O O O O Si O O O O Si O O O O Si Si Si O O O Si Si Si O O O O O O O Si O O O Si O O Si Si O O Hf O O O Hf Hf O O O O Hf O O Hf O O Hf O Hf O O O Hf O O O O O Hf Hf O O O O O O O Hf O O O O O O O Hf Hf Hf Hf O O O O O Hf O O Hf Hf O O Hf Hf O O Hf Hf O Hf Hf O O O O O O O O Zr Ca Zr O O O O Zr Zr O Ca Ca O Ca", "tags": "00011101110100101100001110110011101000110001010010101100001001111000111112211211212111211122221112222112222221121112112221112222221211211211122111111111111111111111", "positions_angstrom": [[0.65, 7.372, 8.712], [7.923, 1.244, 8.94], [8.606, 9.774, 5.927], [5.15, 6.189, 14.098], [0.433, 10.134, 13.044], [7.463, 6.959, 10.134], [7.054, 9.508, 6.37], [6.056, 7.405, 10.713], [8.606, 2.67, 9.228], [7.082, 9.88, 13.505], [3.577, 5.791, 7.302], [0.558, 0.78, 14.178], [9.646, 9.429, 8.235], [1.666, 3.479, 5.375], [8.818, 7.841, 10.18], [0.365, 2.667, 7.473], [1.632, 4.983, 13.422], [1.698, 10.628, 15.148], [6.63, 6.561, 7.105], [2.725, 1.775, 6.997], [2.504, 6.864, 6.703], [7.392, 6.573, 8.55], [1.122, 1.791, 10.022], [1.572, 1.021, 11.368], [8.451, 4.336, 11.783], [6.426, 0.661, 8.678], [5.625, 0.585, 10.071], [0.685, 5.548, 12.223], [10.016, 9.482, 6.667], [9.395, 3.806, 5.603], [10.096, 2.254, 9.796], [0.047, 6.974, 12.637], [5.574, 2.786, 11.849], [0.58, 0.2, 6.484], [10.033, 4.398, 12.042], [1.262, 1.297, 7.487], [8.175, 3.65, 7.916], [7.003, 2.709, 5.676], [7.819, 5.711, 11.181], [3.693, 4.611, 11.224], [0.353, 3.848, 6.327], [1.536, 0.612, 8.915], [5.041, 6.431, 7.394], [2.525, 8.907, 11.811], [3.737, 4.37, 6.556], [1.378, 9.316, 15.992], [5.783, 1.675, 5.986], [3.136, 2.977, 5.991], [7.776, 4.146, 13.255], [4.432, 2.27, 5.258], [9.634, 0.782, 14.909], [7.929, 3.869, 6.329], [2.553, 4.729, 10.141], [1.3, 9.862, 11.682], [6.676, 9.743, 7.943], [6.801, 7.912, 6.2], [5.627, 1.62, 7.62], [6.175, 0.134, 5.544], [-0.075, 8.566, 15.765], [0.434, 5.36, 6.943], [0.163, 8.031, 6.25], [10.117, 8.447, 9.434], [0.278, 9.371, 10.548], [8.462, 9.054, 13.557], [1.133, 9.873, 17.55], [0.928, 6.899, 7.156], [2.892, 5.455, 8.734], [7.207, 5.324, 6.218], [5.667, 1.217, 11.653], [6.153, 7.38, 14.5], [1.359, 5.624, 10.773], [4.404, 7.224, 17.854], [1.069, 0.777, 19.254], [1.01, 0.906, 21.38], [9.754, 9.011, 23.39], [2.78, 7.242, 19.792], [2.827, 8.549, 18.225], [2.757, 2.322, 21.864], [8.024, 2.162, 17.879], [9.818, 2.079, 19.707], [6.259, 0.952, 23.335], [0.975, 7.42, 17.988], [9.755, 7.571, 21.867], [6.222, 7.303, 19.648], [9.688, 7.335, 19.715], [8.046, 0.684, 19.277], [4.506, 8.685, 21.576], [4.52, 2.106, 17.745], [9.75, 8.613, 18.017], [2.766, 2.068, 19.673], [4.507, 10.159, 22.965], [8.018, 6.157, 21.381], [2.756, 0.953, 23.336], [8.003, 8.683, 21.579], [8.079, 4.612, 15.25], [4.603, 4.647, 17.55], [9.512, 3.209, 15.848], [6.253, 9.011, 23.393], [4.506, 3.437, 21.573], [6.258, 6.202, 23.336], [4.507, 4.908, 22.964], [0.959, 5.922, 19.268], [4.461, 9.768, 17.791], [9.759, 6.202, 23.34], [2.757, 6.204, 23.338], [2.757, 9.013, 23.391], [8.018, 0.905, 21.381], [1.009, 6.156, 21.381], [9.759, 0.951, 23.338], [7.986, 6.029, 19.208], [2.623, 3.997, 15.846], [8.007, 3.434, 21.578], [9.918, 5.569, 14.986], [9.672, 4.818, 19.499], [2.736, 4.773, 19.317], [1.006, 8.684, 21.58], [6.812, 3.085, 15.863], [4.537, 5.843, 19.304], [2.755, 7.573, 21.866], [6.254, 7.572, 21.867], [1.007, 10.158, 22.966], [5.911, 7.982, 15.956], [6.323, 4.765, 19.434], [1.018, 2.138, 17.728], [4.511, 0.91, 21.38], [9.758, 3.761, 23.388], [8.007, 10.157, 22.966], [6.255, 3.763, 23.389], [1.009, 3.434, 21.576], [1.009, 4.907, 22.965], [6.115, 8.515, 17.889], [2.759, 3.762, 23.39], [6.805, 10.75, 14.835], [6.206, 3.368, 17.909], [6.256, 2.324, 21.865], [6.389, 10.038, 19.311], [9.819, 10.042, 19.426], [8.01, 4.908, 22.965], [4.536, 0.715, 19.24], [6.246, 2.062, 19.676], [0.852, 4.009, 14.999], [9.758, 2.321, 21.864], [4.508, 6.158, 21.379], [2.715, 10.059, 19.575], [4.338, 0.59, 12.289], [2.595, 8.282, 16.094], [1.066, 2.294, 13.895], [7.99, 4.817, 17.442], [7.652, 6.655, 14.583], [8.03, 7.549, 17.792], [9.532, 7.548, 14.198], [5.61, 5.115, 12.04], [8.065, 1.271, 15.923], [0.85, 4.676, 17.562], [8.028, 3.311, 10.603], [5.994, 8.621, 13.426], [8.255, 10.176, 17.359], [9.804, 3.415, 18.038], [2.793, 3.375, 17.824], [6.963, 10.844, 12.217], [3.211, 2.545, 12.352], [4.613, 8.974, 11.448], [2.05, 3.136, 9.981], [3.722, 6.156, 15.815]]}, "run_times": ["melt and quench of 2 cells with the learned potential PET-MAD, 64 runs (164 atoms): 1,963 to 5,732 s each on 4 vCPUs (AMD EPYC, Intel Xeon).", "r²SCAN relaxation, 127 runs (164 atoms): 104 to 916 s each on 16 vCPUs (AMD EPYC, Intel Xeon).", "HSE06 single point, 4 runs (164 atoms): 477 to 692 s each on 16 vCPUs (AMD EPYC, Intel Xeon)."]}